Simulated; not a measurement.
{"formula": "V5Sb4", "space_group": "I4/m", "property": "Bader charges", "method": {"name": "r²SCAN, with Bader's analysis of the density", "program": "our DFT code", "known_error": "In our tests on over 100 crystals, our DFT code's and VASP's mean charges of an element differed by 0.01 e in the median, and by about 0.3 e at most, in perchlorates, where our DFT code's match a calculation with all the electrons."}, "notes": ["Sites are numbered by element in the order of the structure's list, and are given only where an element's atoms differ by 0.05 e or more.", "A Bader charge is not an oxidation state: in a salt it's usually smaller, and in an alloy it also counts how the atoms share the space.", "Our own script averages the atoms' charges, and gives any maximum of the density on a bond between two like atoms of a non-metal or metalloid to those atoms.", "Electrons between the atoms, as in an electride, count as an atom's unless the density has a maximum there.", "The values leave out spin–orbit coupling.", "The remaining notes are on the crystal's structure and ground state.", "r²SCAN can give a metal moments that are too large, or that the real one lacks, and can choose the wrong order.", "r²SCAN's large moments on V made several metals' volumes over 5% too large in our tests."], "structure": {"cell": {"a": 10.223, "c": 3.531}, "sites": [["V", "2a", 0, 0, 0], ["V", "8h", 0.31, 0.3916, 0], ["Sb", "8h", 0.0695, 0.2779, 0]], "relaxed_in": "r²SCAN", "starting_structure": "a calculated one from the Materials Project"}, "values": {"mean_charges_e": {"V": 0.73, "Sb": -0.92}, "charges_of_unlike_sites_e": {"V1": 0.54, "V2": 0.78}, "mean_basin_volumes_Å3": {"V": 12.9, "Sb": 30.0}}, "ground_state": {"method": "r²SCAN", "program": "our DFT code", "energy_above_hull_meV_per_atom": 65, "magnetic_order": "ferrimagnetic"}, "run_times": {"this_property": ["Our DFT code, r²SCAN single point with Bader charges (9 atoms, 648 k-points, spin-polarised): 43 s on 16 vCPUs (AMD EPYC)."]}}